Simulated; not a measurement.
{"formula": "Li2BaSiO4", "space_group": "P6_3cm", "property": "elastic stiffness", "method": {"name": "r²SCAN, from the stresses under strains of about 1% with the atoms relaxed, at 0 K", "program": "dft", "known_error": "In our tests of r²SCAN on semiconductors and insulators without moments, the bulk modulus was typically 6% from the measured one (167 crystals), and the shear modulus 4%, mostly too high (57)."}, "notes": ["The constants are the independent ones, in Voigt's notation, with x along a and y in the plane of a and b.", "The first three moduli are a polycrystal's, as Hill's means of Reuss's and Voigt's bounds, and they give the sound speeds and the Debye temperature. The hydrostatic bulk modulus is a single crystal's, in the limit of zero pressure. The minimum conductivity is Cahill's estimate of what vibrations alone would carry in the same solid fully disordered, at high temperature, and isn't the crystal's.", "An elastically stable crystal can still have unstable vibrations.", "The remaining notes are on the crystal's structure and ground state.", "The gap in r²SCAN is typically 20 to 30% too narrow, by our tests."], "values": {"bulk_modulus_GPa": 81.8, "shear_modulus_GPa": 41.5, "young_modulus_GPa": 106, "poisson_ratio": 0.28, "elastically_stable": true, "elastic_constants_GPa": {"C11": 138, "C12": 58.6, "C13": 57.1, "C33": 116, "C44": 48.1}, "density_g_per_cm3": 4.03, "hydrostatic_bulk_modulus_GPa": 81.5, "bulk_modulus_bounds_GPa": [81.5, 82.1], "shear_modulus_bounds_GPa": [41.1, 41.9], "universal_anisotropy_index": 0.11, "bulk_over_shear_modulus": 1.97, "young_moduli_along_x_y_z_GPa": [102, 102, 83.3], "linear_compressibilities_along_x_y_z_per_TPa": [3.61, 3.61, 5.05], "longitudinal_sound_speed_km_per_s": 5.83, "transverse_sound_speed_km_per_s": 3.21, "mean_sound_speed_km_per_s": 3.58, "debye_temperature_K": 458, "minimum_lattice_thermal_conductivity_W_per_m_K": 1.3}, "structure": {"cell": {"a": 8.101, "c": 10.581}, "sites": [["Li", "6c", 0.2262, 0, 0], ["Li", "6c", 0.2671, 0, 0.3615], ["Ba", "6c", 0.4265, 0, 0.6486], ["Si", "2a", 0, 0, 0.2327], ["Si", "4b", "1/3", "2/3", 0.4022], ["O", "2a", 0, 0, 0.391], ["O", "4b", "1/3", "2/3", 0.2481], ["O", "6c", 0.1926, 0, 0.1859], ["O", "12d", 0.2241, 0.4462, 0.9529]], "relaxed_in": "r²SCAN", "starting_structure": "a measured one from the Crystallography Open Database"}, "ground_state": {"method": "r²SCAN", "program": "dft", "energy_above_hull_meV_per_atom": 0, "magnetic_order": "none"}, "run_times": {"this_property": ["r²SCAN relaxation in a fixed cell for the elastic constants, 5 runs (48 atoms, 48 k-points): from 18 s (2 steps) to 83 s (5 steps) on 16 vCPUs (Intel Xeon), summing to 3.9 min."]}}